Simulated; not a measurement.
{"formula": "KAgPaTe3", "space_group": "Cmcm", "property": "magnetic ordering temperature, exchange couplings and magnons", "method": {"name": "r²SCAN linear response, with a classical Monte Carlo", "program": "The DFT code and UppASD 6.0.2", "known_error": "Our tests had too few crystals with such spins to give its error."}, "notes": ["The spins are turned slightly, with all the electrons free to relax, and the energy is mapped on E = −Σ J e·e over pairs of unit vectors, so a positive J favours parallel spins.", "The response is on a k-mesh of 40 points, with 252 empty bands and a smearing of 0.05 eV.", "The Curie–Weiss temperature is much rougher than an ordering temperature, and can have the wrong sign where couplings compete.", "With the same couplings, quantum spins S would have mean-field and Curie–Weiss temperatures (S + 1)/S times as large as these classical ones.", "The remaining notes are on the crystal's structure and ground state.", "Few compounds of Pa have been made, so a missing competing phase is likelier than usual.", "A partly filled 5f shell has several states in r²SCAN, and a calculation can end in one that is up to 0.1 eV per atom above the lowest, with another gap and another ranking of the magnetic orders.", "With moments on an open 5f shell, the gap in r²SCAN+rVV10 was typically one to two thirds of HSE06's in our tests, both without spin–orbit coupling, which may narrow them.", "With spin–orbit coupling a gap in r²SCAN+rVV10 is usually too narrow, so it needn't be nearer the real one than the gap without.", "r²SCAN+rVV10 can choose the wrong magnetic order, or give one to a crystal that really has none."], "caution": "Some of these results are doubtful; see the notes after them.", "structure": {"cell": {"a": 4.473, "b": 15.305, "c": 11.553}, "sites": [["K", "4c", 0, 0.2458, 0.25], ["Ag", "4c", 0, 0.5348, 0.25], ["Pa", "4a", 0, 0, 0], ["Te", "4c", 0, 0.9237, 0.25], ["Te", "8f", 0, 0.3641, 0.5505]], "relaxed_in": "r²SCAN+rVV10", "starting_structure": "a calculated one from the Open Quantum Materials Database"}, "values": {"neel_temperature_K": null}, "ground_state": {"method": "r²SCAN+rVV10", "program": "dft", "energy_above_hull_meV_per_atom": 0, "magnetic_order": "antiferromagnetic"}, "notes_on_the_results": {"notes": ["Because of the f moments of Pa, none of the figures below is given as a value.", "In this calculation it is an insulator. Its spins are Pa 1.03 μB, with what they induce around them. Spin–orbit coupling is left out, and the functional describes the f moments of Pa badly, so what follows may be far from the truth.", "The chief couplings in meV, each with the first atom's number of such neighbours and how their spins lie: Pa–Pa −1.68 (2 at 4.47 Å, opposed), −1.19 (2 at 5.78 Å, opposed), +0.05 (4 at 7.31 Å, parallel), −0.29 (2 at 8.95 Å, parallel), −0.07 (4 at 10.18 Å, half opposed).", "All of one atom's couplings add up to: Pa +5.44 meV. In such a sum each counts as positive where it favours this order. The model fades them out between 7 and 14 Å, and each sum is of the faded ones, though the chief couplings are given whole. In the model, parallel spins lie 5.9 meV per spin above this order, with the structure held.", "This order isn't quite stable in the model, but cooling it in UppASD finds nothing that is lower by a thousandth of its energy.", "In a classical Monte Carlo (UppASD) it orders at 9.4 K, against 21 K in mean field. In two directions or three the order has next to no stiffness against a slow twist, since its couplings are weak there, or cancel. The Monte Carlo's figure then rests on what little holds the order together, and on the shape of the sample that was simulated, so it isn't given as a value. Whether and where the real crystal orders would also depend on quantum fluctuations and on the anisotropy, which is left out. The Curie–Weiss temperature is −24 K for these classical spins.", "Magnons, by UppASD's linear spin-wave theory without anisotropy: their band is 12 meV wide, and long waves travel at 6.4 km/s in the fastest direction. The long waves' speed in the slowest direction couldn't be settled.", "In our tests this response put near neighbours' couplings up to about 4 meV too far in favour of the order that it started from. With couplings as weak as these, that can decide whether the order is stable, and raise its temperature and its magnons' energies and speeds.", "The remaining notes are on the crystal's structure and ground state.", "The ground state's moments on protactinium are the spins alone, without the orbital moments that spin–orbit coupling brings. The real moments on protactinium, and their order, may be quite different, or they may vanish.", "The ground state's band edges weren't searched for again with spin–orbit coupling, so its gap with that may be too wide."]}, "run_times": {"this_property": ["r²SCAN single point (24 atoms, 20 k-points, spin-polarised, light settings): 15 s on 16 vCPUs (AMD EPYC).", "r²SCAN single point with exchange couplings (24 atoms, 40 k-points, spin-polarised): 25 min on 32 vCPUs (Intel Xeon).", "UppASD, classical Heisenberg Monte Carlo temperature scan with the model's ground state and spin waves (4 spins and 100 couplings per cell, supercells of some thousands of spins): 21 s on 16 vCPUs (Intel Xeon).", "Together these used 13 vCPU-hours."]}}